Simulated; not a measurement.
{"formula": "DyP5", "space_group": "P2_1/m", "property": "dielectric response", "method": {"name": "r²SCAN perturbation theory, at 0 K", "program": "our DFT code", "known_error": "In our tests against measurements, in r²SCAN, electronic permittivities of main-group and closed-shell compounds were typically 4% too high (65 crystals), and static ones under 20 were 4% off (85, mostly measured at room temperature), but no tested crystal had 4f in the core without being an oxide."}, "notes": ["The indices and the reflectance, at normal incidence, hold well below the gap and above the vibrations, and the polarisability is by Clausius and Mossotti's relation. A single permittivity is a mean over directions, and the single index and the reflectance follow from the mean electronic permittivity. The principal indices are listed lowest first, and the birefringence is their spread.", "Tensors have x along a and y in the plane of a and b, and a Born tensor is that of the atom at its site's listed position, with a row for each direction of the field. An element's sites are numbered in the structure's order.", "The listed frequencies are harmonic, at Γ and transverse, with each degenerate set given once. Stability away from Γ wasn't calculated.", "The remaining notes are on the crystal's structure and ground state.", "Dy is calculated as trivalent, with its 4f electrons held in the core, so their moment and levels are left out. Its PAW file is pslibrary's, regenerated with an added f projector that was set by agreement with VASP."], "caution": "Some of these results are doubtful; see the notes after them.", "values": {"static_permittivity": 13.5, "electronic_permittivity": 11.6, "ionic_permittivity": 1.96, "refractive_index": 3.4, "principal_refractive_indices": [3.319, 3.37, 3.507], "birefringence": 0.187, "reflectance_below_the_gap": 0.297, "electronic_polarisability_Å3_per_formula_unit": 22.7, "static_permittivity_tensor": [[14.7, 0, -0.6], [0, 13.1, 0], [-0.6, 0, 12.7]], "electronic_permittivity_tensor": [[11.6, 0, -0.6], [0, 11.4, 0], [-0.6, 0, 11.8]], "born_charges_e": [{"site": "Dy", "mean": 2.67, "tensor": [[3.23, 0, 0.14], [0, 2.64, 0], [0.28, 0, 2.14]]}, {"site": "P1", "mean": -1.05, "tensor": [[-1.19, 0, 0.07], [0, -0.98, 0], [0.52, 0, -0.98]]}, {"site": "P2", "mean": -1.12, "tensor": [[-0.93, -0.25, 0.56], [-0.18, -1.42, -0.34], [0.28, -0.05, -1.01]]}, {"site": "P3", "mean": 0.31, "tensor": [[-0.08, 0.53, -0.66], [0.61, 0.59, 0.28], [-0.68, 0.04, 0.42]]}], "infrared_active_frequencies_cm-1": [114, 128, 129, 146, 148, 181, 207, 220, 226, 260, 276, 423, 435, 474, 478], "permittivity_that_each_adds": [0.03, 0.81, 0.0, 0.2, 0.05, 0.13, 0.03, 0.0, 0.44, 0.01, 0.08, 0.06, 0.0, 0.01, 0.11], "other_optical_frequencies_cm-1": [79, 91, 120, 148, 207, 223, 257, 274, 293, 303, 404, 441, 442, 447, 467, 476, 483, 507], "highest_polar_longitudinal_frequency_cm-1": 485}, "structure": {"cell": {"a": 4.958, "b": 9.404, "c": 5.356, "beta": 102.34}, "sites": [["Dy", "2e", 0.0034, 0.25, 0.3476], ["P", "2e", 0.2795, 0.25, 0.8942], ["P", "4f", 0.2875, 0.529, 0.4035], ["P", "4f", 0.3845, 0.5921, 0.045]], "relaxed_in": "r²SCAN", "starting_structure": "a calculated one from the Materials Project"}, "ground_state": {"method": "r²SCAN", "program": "our DFT code", "energy_above_hull_meV_per_atom": 0, "magnetic_order_without_4f_moments": "none"}, "notes_on_the_results": {"notes": ["The k-mesh may be coarse for the vibrations. It wasn't refined further, since a small error in their forces would change the static permittivity by under 4%.", "The least direct gap is only 0.98 eV in r²SCAN, whose gaps are usually too narrow, so the electronic permittivity and the figures that grow with it may be too large. In our tests r²SCAN's ε∞ was 7% above measurement in GaAs, but 29% in Cu₂O, whose band edge has d states.", "Of the 1.96 that the ions add to the mean permittivity, 0.81 comes from the vibration at 128 cm⁻¹ (kinetic energy 54% P and 46% Dy), 0.44 from that at 226 cm⁻¹ (86% P and 14% Dy) and 0.20 from that at 146 cm⁻¹ (76% P and 24% Dy). The polar vibrations' mean frequency, weighted by what each adds and taken over inverse squares, is 159 cm⁻¹.", "The lowest optical vibration's kinetic energy is 97% Dy, and the highest one's 100% P.", "With so narrow a gap the electronic permittivity can be far off.", "The structure's symmetry forbids piezoelectricity.", "The remaining notes are on the crystal's structure and ground state.", "In r²SCAN, a gap as narrow as this crystal's is often half the real one, or less."]}, "run_times": {"this_property": ["Our DFT code, r²SCAN DFPT Γ-point phonons, permittivity and Born charges with their ground state (12 atoms, 108 k-points, 192-point k-mesh for the field's response in a reduced basis, 1,320-point k-mesh for the sum of the electric susceptibility): 4.7 min on 16 vCPUs (AMD EPYC)."]}}